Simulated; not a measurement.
{"formula": "YScGa", "space_group": "P-62m", "property": "electric field gradients and quadrupole couplings", "method": {"name": "r²SCAN", "program": "dft", "known_error": "In our tests on 74 crystals, none a known magnet or with a U, 83 quadrupole couplings lay typically 10% from the measured ones, but small ones can be far off, and in four salts with nearly degenerate d orbitals Fe's Mössbauer splittings were mostly 1.6 to 3 times too large."}, "notes": ["The gradients are for atoms at rest. Vzz is the tensor's principal value of largest size. A coupling is the size of eQVzz/h, for the isotope's tabulated quadrupole moment Q (Stone, IAEA, INDC(NDS)-0833, 2021). A site's number counts its element's sites in the structure's order.", "The gradients are those of the magnetic state, whose order, uneven filling of the orbitals or slight distortion can give a site a gradient or an asymmetry that the structure's symmetry forbids. Where it makes a site's atoms differ, the largest is given. An NQR line leaves out the hyperfine field of that order, which would split it.", "The remaining notes are on the crystal's structure and ground state.", "r²SCAN can give a metal moments that are too large, or that the real one lacks, and can choose the wrong order."], "caution": "Some of these results are doubtful; see the notes after them.", "structure": {"cell": {"a": 7.718, "c": 4.173}, "sites": [["Y", "3f", 0.4062, 0, 0], ["Sc", "3g", 0.7478, 0, 0.5], ["Ga", "1a", 0, 0, 0], ["Ga", "2d", "1/3", "2/3", 0.5]], "relaxed_in": "r²SCAN", "starting_structure": "a calculated one from the Alexandria database"}, "values": {"sites": {"Y": {"Vzz_1e21_V_per_m2": 2.73, "asymmetry": 0.63}, "Sc": {"Vzz_1e21_V_per_m2": -1.64, "asymmetry": 0.96, "isotope": "45Sc", "quadrupole_coupling_size_MHz": 8.71, "highest_NQR_line_MHz": 1.68}, "Ga1": {"Vzz_1e21_V_per_m2": -3.16, "asymmetry": 0.0, "Vzz_axis": "along c", "isotope": "69Ga", "quadrupole_coupling_size_MHz": 13.1, "highest_NQR_line_MHz": 6.53}, "Ga2": {"Vzz_1e21_V_per_m2": 5.5, "asymmetry": 0.0, "Vzz_axis": "along c", "isotope": "69Ga", "quadrupole_coupling_size_MHz": 22.7, "highest_NQR_line_MHz": 11.4}}}, "ground_state": {"method": "r²SCAN", "program": "dft", "energy_above_hull_meV_per_atom": 0, "magnetic_order": "ferromagnetic"}, "notes_on_the_results": {"notes": ["By Löwdin's projections, Ga1's p orbital along the axis of Vzz holds 1.01 electrons, and the two across it 1.02 each on average; Ga2's p orbital along the axis of Vzz holds 0.87 electrons, and the two across it 1.02 each on average. These counts move charge from anions to cations, so they compare only between sites with like neighbours, and to about 0.03 electron. In our tests an imbalance of under 0.2 electron followed the gradient poorly.", "At Y and Sc, a coarser mesh of k-points may change the gradient by up to a quarter, or by 0.04 × 10²¹ V/m² where it is small.", "Where the asymmetry is near 1, Vzz's sign and axis say little."]}, "run_times": {"this_property": ["r²SCAN single point with electric field gradients, 2 runs (9 atoms, spin-polarised): 53 s (1,215 k-points) and 98 s (2,420 k-points) on 16 vCPUs (AMD EPYC).", "r²SCAN single point (9 atoms, 576 k-points, spin-polarised): 1.9 min on 4 vCPUs (AMD EPYC).", "Together these used 48 vCPU-minutes."]}}